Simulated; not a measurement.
{"property": "capture of carriers at a defect's level", "host": "wurtzite AlN", "formula": "AlN", "space_group": "P6_3mc", "defect": "Ge on a site of Al next to O on a site of N", "symbol": "Ge_Al–O_N", "level": "(+1/0)", "series": ["Capture at the levels of Ge_Al–O_N in wurtzite AlN", "Capture at the (+1/0) level of Ge_Al in wurtzite AlN, alone and with a neighbouring defect", "Capture at the (+1/0) level of O_N in wurtzite AlN, alone and with a neighbouring defect"], "method": "Every value is calculated by DFT, and not measured, in our plane-wave PAW DFT code. Each is under its method's name: the screened hybrid HSE06; DD-r²SCAN, which is r²SCAN with a share of 1/ε∞ = 0.236 of unscreened exact exchange; the middle-range hybrid HISS; or plain r²SCAN, whose gap is too narrow. The cell has 160 sites, on r²SCAN's lattice, with one mean-value k-point and smooth cutoffs centred on 510 eV (HSE06 and HISS) and 540 eV (DD-r²SCAN and r²SCAN). Each charge's start came from a search of many sites, shapes and spins in r²SCAN and HSE06, on an earlier build. HSE06 relaxed those starts. To find two states that a downhill path joins, one charge's structure is then given the other charge and relaxed. Each method relaxed both states at those spins, and followed each along the line through the minima, with closed shells kept unpolarised. Lower electronic states were searched for at both minima's structures, and not at the other points. The points take a looser SCF tolerance than the default, which moved a test's energy by under 0.2 meV. Where the carrier leaves its orbital on the defect, the difference of the two curves is extended as a straight line. Levels have Kumagai and Oba's correction (Phys. Rev. B 89, 195205), and count from that method's own band edges. The ions beyond the cell are added, as a second vibration that a point charge displaces, to the relaxation energies, Huang–Rhys factors, light, barriers and cross-sections. Cross-sections follow Alkauskas, Yan and Van de Walle (Phys. Rev. B 90, 075202), on each method's anharmonic curves. All take HSE06's electron–phonon coupling with the bands within 26 meV of the edge, uncorrected for the cell's charge, and a point charge's Sommerfeld factor at HSE06's harmonic mean mass. That analysis is by our own code. There is no spin–orbit coupling, dispersion term, vibrational entropy or narrowing of the gap by vibrations.", "lab_check": {"result": "This kind missed most of the marks that were set before it was compared with measurements. Only its levels passed. The figures are HSE06's, mostly for Si, Ge and GaN, and no gate oxide or silicon nitride was checked.", "levels": "Passed in HSE06 and DD-r²SCAN, and missed in the other two. 55 of 57 were found, and missed by 0.13 eV on average (10% of the gap), and by up to 0.67. DD-r²SCAN's missed by 0.13, HISS's by 0.18 and r²SCAN's by 0.28. Differences within a host missed by 0.14 eV, which is 90% of their mean size, though those over 0.2 eV had the right sign in 93% of pairs. The only three in oxides (Ga₂O₃ and ZnO) were all about 0.4 eV too shallow (34 to 71% of their depth). HSE06's gaps of GaN and AlN are 8% too narrow, and the other hybrids' 5 to 16% too wide. Oxides' gaps may be further off.", "relaxation_energies": "Missed. 20 were too large by 0.17 eV on average (53% of the measured mean), as an offset and not a factor, and the other hybrids' were larger still. In GaN about 0.07 eV of that comes from how the measured ones are defined. Changes within a host were good to 28%, and those over 0.1 eV had the right sign in 96% of pairs. Ten phonon energies were 37% too low, largely as they leave out the ions beyond the cell.", "light": "Missed. All 16 energies were too low, by 0.45 eV on average (17%; DD-r²SCAN's missed by 12% and HISS's by 11%) and by up to 1.3 in ZnO, though changes over 0.2 eV within a host all had the right sign. Ten widths in GaN were within 11% on average, but their order was unreliable.", "cross_sections": "Missed badly. 30 of 44 got a value. The 16 that release under three times their relaxation energy were off by a median factor of 10, and by up to 10⁵. The other 14 were off by a median factor of about 6,000, and by up to 10¹⁰ or more, nearly all too low, as were all 7 at attractive centres.", "barriers": "Missed. The cross-sections' own had a value for only 11, which missed by 0.02 eV on average, or as much as their size. Of the 16 classical barriers on the curves, 8 were under 0.1 eV, and the rest were 0.12 to 2.3 eV. So a high barrier or a small cross-section here doesn't show that the real capture is slow."}, "known_error": "A random sample, of 69 levels of 25 defects, was repeated in HSE06 in a cell about twice as large, at one k-point. In gaps over 2 eV the levels moved by 0.3% of the gap on average, the relaxation energies by 1.5% of their mean and the barriers by 5% of theirs. In narrower gaps those were 1.3%, 7% and 27%, the last mostly in a few cases. Cross-sections typically moved under twofold, but at worst by over 10⁵ (in Ge). By the later, fuller set of those repeats, about one in nine distances between the minima, and one in seven Huang–Rhys factors, moved by 10% or more. Searching 26 crossings in all coordinates changed their barriers by about 20% of their mean, and lowered 5 by over 0.1 eV. In a small cell, VASP's HSE06 repeated 172 sums of the two relaxation energies to 0.3% of their mean in the wider gaps, and to 0.5% in the narrower. In one more it ended in another electronic state, and was 55% higher. A barrier that rests on an extended curve is rough. Searching 61 defects again, with three times the random moves, found a lower state at 7 of their 183 stable charges (4%).", "definitions": "Q is the mass-weighted distance along the straight line from the higher charge's minimum (x = 0) to the lower's (x = 1). A charge's relaxation energy is its energy at the other's structure above its own minimum. Its phonon energy is from the cell's curvature along Q about that minimum, and its Huang–Rhys factor counts the phonons in its relaxation. A barrier on the curves is the least classical energy at which the two states meet, with the carrier at its band's edge. Tunnelling or a crossing off the line can make a real activation energy far lower, and a repulsive centre's field adds to it. Marcus's is (released − λ)²/4λ, for the mean relaxation energy λ, where the two are within twofold. A capture is inverted if it releases more than the final charge's relaxation energy. Light's energies are vertical ones, between the level and that band's edge. They're given where they lie in the gap and both charges keep the carrier on the defect, and don't show that it glows. A width is at half height, for a Gaussian. It takes one vibration along the line for all those in the cell, and so is narrower than they would give wherever soft and stiff ones both take part. A cross-section is for direct capture by many phonons alone, into one final structure, and is the coefficient over √(3kT/m), with the density-of-states mass. It leaves out capture through excited or hydrogen-like states, other vibrations, Auger capture and light, so a real one can be far larger. The carrier is taken to be in its band, though many oxides trap holes by themselves. A host's atom between the sites, with an empty site beside it, has sometimes just swung aside by about 1 Å, with its bonds whole. A small v is a vacancy.", "notes_with_values_in_HSE06_unless_they_name_another_method": ["Some of these results are doubtful; see the notes after them."], "band_gap_eV": {"HSE06": 5.59, "DD-r²SCAN": 6.65, "HISS": 6.62, "r²SCAN": 4.91}, "level_above_valence_band_eV": {"HSE06": 2.99, "DD-r²SCAN": 3.58, "HISS": 3.52, "r²SCAN": 2.47}, "distance_between_the_minima_u½Å": {"HSE06": 2.16, "DD-r²SCAN": 2.14, "HISS": 2.16, "r²SCAN": 2.13}, "longest_move_of_an_atom_Å": {"HSE06": 0.34, "DD-r²SCAN": 0.33, "HISS": 0.33, "r²SCAN": 0.33}, "part_of_each_relaxation_energy_from_ions_beyond_the_cell_eV": 0.2, "states": [{"charge": 1, "net_spin_μB": 1, "structure_in_HSE06": "One Ge lies on a 4-fold site of Al, with 3 N at 1.89 to 1.90 Å. One O lies 0.49 Å from a 4-fold site of N, with 3 Al at 1.83 to 1.84 Å. Those two atoms are 2.48 Å apart.", "relaxation_energy_eV": {"HSE06": 1.19, "DD-r²SCAN": 1.23, "HISS": 1.27, "r²SCAN": 1.14}, "phonon_energy_meV": {"HSE06": 43, "DD-r²SCAN": 44, "HISS": 45, "r²SCAN": 43}, "Huang_Rhys_factor": {"HSE06": 25.0, "DD-r²SCAN": 25.0, "HISS": 26.0, "r²SCAN": 24.0}}, {"charge": 0, "net_spin_μB": 0, "structure_in_HSE06": "One O lies 0.83 Å from a 4-fold site of N, with 3 Al at 1.78 to 1.81 Å. Those two atoms are 2.68 Å apart.", "relaxation_energy_eV": {"HSE06": 1.23, "DD-r²SCAN": 1.28, "HISS": 1.32, "r²SCAN": 1.19}, "phonon_energy_meV": {"HSE06": 43, "DD-r²SCAN": 45, "HISS": 45, "r²SCAN": 43}, "Huang_Rhys_factor": {"HSE06": 26.0, "DD-r²SCAN": 26.0, "HISS": 27.0, "r²SCAN": 25.0}}], "electron_capture": {"reaction": "Ge_Al–O_N(+1) + e⁻ → Ge_Al–O_N(0)", "centre": "attractive", "energy_released_eV": {"HSE06": 2.61, "DD-r²SCAN": 3.07, "HISS": 3.1, "r²SCAN": 2.44}, "Marcus's_barrier_eV": {"HSE06": 0.41, "DD-r²SCAN": 0.66, "HISS": 0.62, "r²SCAN": 0.35}, "emitted_light_eV": {"HSE06": 1.38, "DD-r²SCAN": 1.79, "HISS": 1.77, "r²SCAN": 1.25}, "its_width_at_0_K_eV": {"HSE06": 0.6, "DD-r²SCAN": 0.62, "HISS": 0.63, "r²SCAN": 0.59}, "absorbed_light_that_frees_the_carrier_eV": {"HSE06": 3.79, "DD-r²SCAN": 4.3, "HISS": 4.37, "r²SCAN": 3.58}, "doubts_on_the_cross_section": "An attractive centre often captures much faster through its hydrogen-like states.", "direct_multiphonon_cross_section_at_300_K_cm²": {"HSE06": 5.9e-17, "DD-r²SCAN": 4.7e-19, "HISS": 9.7e-19, "r²SCAN": 2.3e-16}, "its_range_among_the_hybrids_in_decades": 2.1, "in_HSE06": {"coupling_eV_per_u½Å": 0.091, "coupling_taken_at": "Ge_Al–O_N(0)", "Sommerfeld_factor_at_300_K": 11.0, "coefficient_at_300_K_cm³_per_s": 1.3e-09, "cross_section_cm²": {"150 K": 3.5e-17, "450 K": 1.5e-16}, "its_activation_energy_near_300_K_eV": 0.05}}, "hole_capture": {"reaction": "Ge_Al–O_N(0) + h⁺ → Ge_Al–O_N(+1)", "centre": "neutral", "energy_released_eV": {"HSE06": 2.99, "DD-r²SCAN": 3.58, "HISS": 3.52, "r²SCAN": 2.47}, "Marcus's_barrier_eV": {"HSE06": 0.66, "DD-r²SCAN": 1.07, "HISS": 0.95, "r²SCAN": 0.36}, "emitted_light_eV": {"HSE06": 1.8, "DD-r²SCAN": 2.35, "HISS": 2.25, "r²SCAN": 1.32}, "its_width_at_0_K_eV": {"HSE06": 0.58, "DD-r²SCAN": 0.59, "HISS": 0.61, "r²SCAN": 0.57}, "absorbed_light_that_frees_the_carrier_eV": {"HSE06": 4.21, "DD-r²SCAN": 4.85, "HISS": 4.84, "r²SCAN": 3.66}, "direct_multiphonon_cross_section_at_300_K_cm²": {"HSE06": 4.3e-22, "DD-r²SCAN": "under 1e-24", "HISS": 1.1e-24, "r²SCAN": 1.9e-19}, "in_HSE06": {"coupling_eV_per_u½Å": 0.011, "coupling_taken_at": "Ge_Al–O_N(+1)", "Sommerfeld_factor_at_300_K": 1.0, "coefficient_at_300_K_cm³_per_s": 4e-15, "cross_section_cm²": {"150 K": 1.2e-22, "450 K": 2.4e-21}, "its_activation_energy_near_300_K_eV": 0.09}}, "agreement_between_methods": {"the_level_lies": {"in the gap's upper half": "HSE06, DD-r²SCAN, HISS and r²SCAN"}, "the_lower_barrier_on_the_curves_is": {"the electron's": "HSE06, DD-r²SCAN, HISS and r²SCAN"}, "the_electron's_capture_is": {"inverted": "HSE06, DD-r²SCAN, HISS and r²SCAN"}, "the_hole's_capture_is": {"inverted": "HSE06, DD-r²SCAN, HISS and r²SCAN"}, "range_of_λ_among_the_hybrids_as_percent_of_its_mean": 7}, "atoms_in_HSE06": {"orbital_that_takes_the_carrier": "By Löwdin's projections at x = 0.5 and one k-point, which can make like atoms differ, it has 46% on Ge1 (mostly p), 12% on O1 (mostly p), 10% on N3 (mostly p), 7% on N2 (mostly p) and 7% on N1 (mostly p), and 2% on the half of the atoms that is furthest from the defect.", "columns": "atom | place at x = 0, in Å from the defect's middle | move to x = 1, in Å | moments at x = 0 and 1, in μB | Bader charges likewise", "nearest_atoms": ["Ge1 | -1.01 0.59 0.42 | 0.14 -0.07 0.02 | 0.40 0.00 | 1.56 1.08", "O1 | 1.01 -0.59 -0.42 | 0.25 -0.15 -0.17 | 0.15 0.00 | -1.73 -1.79", "Al1 | 0.68 -2.23 0.34 | 0.01 0.03 -0.02 | 0.01 0.00 | 2.50 2.50", "Al2 | 2.26 0.52 0.34 | -0.03 -0.03 -0.02 | 0.01 0.00 | 2.50 2.49", "Al3 | 0.69 -0.40 -2.23 | 0.02 -0.02 -0.03 | 0.01 0.00 | 2.50 2.50", "N1 | -2.52 -0.34 -0.22 | -0.01 0.01 0.01 | 0.08 0.00 | -2.20 -2.26", "N2 | -0.98 2.37 -0.22 | -0.02 0.01 0.01 | 0.08 0.00 | -2.20 -2.26", "N3 | -0.99 0.57 2.32 | -0.04 0.03 0.09 | 0.10 0.00 | -2.21 -2.29", "Al4 | -0.95 2.38 2.89 | -0.02 0.00 0.01 | 0.01 0.00 | 2.48 2.48", "Al5 | -2.54 -0.37 2.89 | -0.01 0.02 0.01 | 0.01 0.00 | 2.48 2.48"]}, "curves_in_HSE06": {"columns": "x | Q in u½Å | the cell's energy in eV above its own minimum, of Ge_Al–O_N(+1) | of Ge_Al–O_N(0). Brackets mark a point that the curve leaves out, as one charge's electrons are changing their state there or before it, and a dash one that wasn't obtained.", "points": ["-1.66 | -3.60 | 2.450 | (5.384)", "-1.18 | -2.55 | 1.372 | (4.142)", "-0.76 | -1.65 | 0.595 | 2.955", "-0.37 | -0.80 | 0.142 | 1.881", "0.00 | 0.00 | 0.000 | 1.027", "0.25 | 0.54 | 0.064 | 0.583", "0.50 | 1.08 | 0.253 | 0.261", "0.75 | 1.62 | 0.562 | 0.065", "1.00 | 2.16 | 0.985 | 0.000", "1.37 | 2.95 | 1.799 | 0.140", "1.76 | 3.80 | 2.907 | 0.599", "2.16 | 4.67 | 4.264 | 1.398", "2.59 | 5.59 | (5.798) | 2.596"]}, "host_crystal": {"primitive_cell_Å": ["3.1071 0.0000 0.0000", "-1.5536 2.6908 0.0000", "0.0000 0.0000 4.9789"], "supercell_matrix": [[-4, 0, 0], [1, -2, 2], [2, 5, 0]], "nearest_image_Å": 12.4, "means_over_directions_in_r²SCAN": {"optical_permittivity": 4.24, "static_permittivity": 8.23, "mean_longitudinal_optical_phonon_meV": 113}, "masses_of_one_band_and_valley_in_HSE06": {"electron": {"density_of_states": 0.3, "harmonic_mean": 0.3}, "hole": {"density_of_states": 1.6, "harmonic_mean": 0.64}}}, "notes_on_the_results": {"notes_with_values_in_HSE06_unless_they_name_another_method": ["Ge_Al–O_N(+1) is never the lowest charge (a negative U), by at least 0.08 eV: +2 and 0 are equal at 3.07 eV from the valence band's edge."]}, "run_times": ["HSE06 relaxation and search for lower electronic states in our DFT code, 3 runs (160 atoms): 18 to 19 s each on one H100.", "HSE06 in our DFT code: both charges' relaxations, the points of both curves, and the searches for lower electronic states (160 atoms): 193 s on one H100.", "HSE06 relaxation of the perfect supercell, and band edges in the primitive cell, in our DFT code (160 atoms): 10 s on one H200.", "HSE06 electron–phonon couplings with the band edges in our DFT code (160 atoms): 113 s on one H100.", "DD-r²SCAN in our DFT code: both charges' relaxations, the points of both curves, and the searches for lower electronic states (160 atoms): 153 s on one H100.", "DD-r²SCAN relaxation of the perfect supercell, and band edges in the primitive cell, in our DFT code (160 atoms): 15 s on one H200.", "HISS in our DFT code: both charges' relaxations, the points of both curves, and the searches for lower electronic states (160 atoms): 222 s on one H100.", "HISS relaxation of the perfect supercell, and band edges in the primitive cell, in our DFT code (160 atoms): 26 s on one H200.", "r²SCAN in our DFT code: both charges' relaxations, the points of both curves, and the searches for lower electronic states (160 atoms): 429 s on 32 vCPUs (Intel Xeon 6975P-C).", "r²SCAN relaxation of the perfect supercell, and band edges in the primitive cell, in our DFT code (160 atoms): 20 s on one H200."]}